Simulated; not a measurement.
{"formula": "Rb3TlI4", "space_group": "I4/mmm", "property": "effective masses", "method": {"name": "r²SCAN+rVV10 without spin–orbit coupling or phonons, as the bare bands' conductivity masses, averaged over each edge's carriers at 300 K", "program": "The DFT code and BoltzTraP2 26.3.1", "known_error": "Without spin–orbit coupling, masses in compounds of Tl, Pb, Bi, Po or At can be far off, and in our tests on two lead chalcogenides were about four times the measured ones or more."}, "notes": ["A carrier's mass is the harmonic mean over directions.", "The distance to the next band is the least at one k-point, among the states within 0.1 eV of the edge.", "Spin–orbit coupling on its heavy atoms can change the masses markedly.", "Coordinates of k are in the reciprocal axes of the conventional cell.", "The remaining notes are on the crystal's structure and ground state.", "Without spin–orbit coupling, the gap in r²SCAN+rVV10 of a halide of Tl or Pb is typically about 10% too narrow.", "With spin–orbit coupling a gap in r²SCAN+rVV10 is usually too narrow, so it needn't be nearer the real one than the gap without."], "structure": {"cell": {"a": 7.21, "c": 14.431}, "sites": [["Rb", "2a", 0, 0, 0], ["Rb", "4d", 0, 0.5, 0.25], ["Tl", "2b", 0, 0, 0.5], ["I", "4c", 0, 0.5, 0], ["I", "4e", 0, 0, 0.256]], "relaxed_in": "r²SCAN+rVV10", "starting_structure": "a calculated one from the Alexandria database"}, "values": {"electron_mass_mₑ": 0.51, "electron_masses_by_direction_mₑ": {"in the ab plane": 0.36, "along c": 2.7}, "electron_density_of_states_mass_mₑ": 0.99, "effective_density_of_conduction_states_at_300_K_per_cm3": 2.5e+19, "conduction_bottom_at": "zone-boundary point k = (0.5, 0.5, 0)", "distance_to_the_next_conduction_band_eV": 0.0, "hole_mass_mₑ": 0.77, "hole_masses_by_direction_mₑ": {"in the ab plane": 0.52, "along c": 50}, "hole_density_of_states_mass_mₑ": 1.7, "effective_density_of_valence_states_at_300_K_per_cm3": 5.7e+19, "valence_top_at": "zone-boundary point k = (0.5, 0.5, 0.5)", "distance_to_the_next_valence_band_eV": 0.7}, "ground_state": {"method": "r²SCAN+rVV10", "program": "dft", "energy_above_hull_meV_per_atom": 9, "magnetic_order": "none"}, "run_times": {"this_property": ["r²SCAN+rVV10 single point with band energies (8 atoms, 32 k-points, bands at 20 k-points): 15 s on 4 vCPUs (Intel Xeon).", "r²SCAN+rVV10 single point with band energies, 5 runs (8 atoms, 32 k-points): from 13 s (bands at 85 k-points) to 24 s (bands at 320 k-points) on 16 vCPUs (Intel Xeon), summing to 1.7 min.", "BoltzTraP2, band interpolation and Boltzmann transport (8 atoms, 3 bands, 589 irreducible k-points): 9 s on 4 vCPUs (AMD EPYC).", "Together these used 29 vCPU-minutes."]}}